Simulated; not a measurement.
{"formula": "Fe5O7", "space_group": "Cm", "property": "a calculation that gave no result", "of": {"calculation": "a core-hole calculation", "settings": {"element": "Fe", "functional": "hse06"}}, "method": {"name": "a core-hole calculation in HSE06, for the crystal as relaxed in r²SCAN+U (U = 2.5 eV on Fe)", "program": "dft"}, "notes": ["The remaining notes are on the crystal's structure and ground state.", "In our tests on oxides, the gap in r²SCAN with a U missed measured ones by 0.5 eV on average, and was about as often too wide as too narrow.", "r²SCAN+U can choose the wrong magnetic order, or give one to a crystal that really has none.", "With a U, an order of the d orbitals can distort a crystal far more than it really does."], "structure": {"cell": {"a": 9.618, "b": 2.882, "c": 8.766, "beta": 105.07}, "sites": [["Fe", "2a", 0, 0, 0], ["Fe", "2a", 0.1067, 0, 0.4027], ["Fe", "2a", 0.217, 0, 0.826], ["Fe", "2a", 0.4116, 0, 0.5965], ["Fe", "2a", 0.8072, 0, 0.222], ["O", "2a", 0.0619, 0, 0.6267], ["O", "2a", 0.1435, 0, 0.1956], ["O", "2a", 0.369, 0, 0.0423], ["O", "2a", 0.4572, 0, 0.3697], ["O", "2a", 0.6068, 0, 0.9084], ["O", "2a", 0.7631, 0, 0.4692], ["O", "2a", 0.844, 0, 0.7706]], "relaxed_in": "r²SCAN+U (U = 2.5 eV on Fe)", "starting_structure": "a calculated one from the Materials Project"}, "ground_state": {"method": "r²SCAN+U", "program": "dft", "energy_above_hull_meV_per_atom": 126, "magnetic_order": "ferrimagnetic"}, "notes_on_the_results": {"notes": ["The DFT code gave no binding energy, since with the hole the supercell's moments or occupations changed by more than it allows for a hole.", "The remaining notes are on the crystal's structure and ground state.", "The crystal's relaxation began in space group C2/m with 12 atoms in the primitive cell, and didn't keep that symmetry."]}, "run_times": {"this_calculation": ["HSE06 single point (12 atoms, 80 k-points, spin-polarised): 45 min on 16 vCPUs (AMD EPYC).", "PBEsol+U DFPT permittivity and Born charges with their ground state (12 atoms, 288 k-points, further k-points of its own for the field's response, spin-polarised): 97 s on 16 vCPUs (AMD EPYC).", "pydefect, image-charge correction: 1 s on 4 vCPUs (AMD EPYC).", "HSE06 ΔSCF core-level binding energy from a ground state and a core-hole run, with its final state rejected (60 atoms, 16 k-points, spin-polarised): 69 min on 32 vCPUs (AMD EPYC).", "Together these used 49 vCPU-hours."]}}